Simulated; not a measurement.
{"formula": "C8H8CuN4NaO2Se4", "space_group": "P2_1/c", "property": "relaxed structure and formation energy", "method": {"name": "r²SCAN+rVV10", "program": "dft", "known_error": "On molecular and organic crystals with hydrogen in our tests, none with a Hubbard U, it put 14 formation energies 0.1 eV per atom below their measured enthalpies, and made volumes 5% too small, on average. Its competing phases and elements may have used any of our builds. Put on one zero, their energies agreed within 0.13 meV per atom in nine of ten, but about one magnetic run in fifty ended in another state."}, "notes": ["The hull is built from a list of measured and predicted phases of these elements, in the same method. Most of those were relaxed by a learned potential and then loosely by DFT, which in a few left the potential's cell as it was.", "In our tests the cohesive energies of 22 transition metals missed by 0.4 eV per atom on average, and a compound carries its elements' errors in proportion.", "The formation energy leaves out zero-point energy, which matters with so much hydrogen.", "An organic compound can lie far above the hull and still keep, since its bonds change only over high barriers.", "The groups are judged by their atoms' distances, and leave out bonds to metals.", "A label such as C1 counts that element's sites, in the structure's order.", "Our list of phases has no other structure of this formula, so none was compared.", "r²SCAN+rVV10 puts Cu's and Ag's filled d levels too high, so such a compound's gap is typically 0.6 to 1.1 eV too narrow, and can close."], "caution": "Some of these results are doubtful; see the notes after them.", "structure": {"cell": {"a": 3.902, "b": 15.54, "c": 11.789, "beta": 92.2}, "sites": [["Na", "2a", 0, 0, 0], ["Cu", "2d", 0.5, 0, 0.5], ["C", "4e", -0.0131, 0.1881, 0.8699], ["C", "4e", 0.1021, 0.7431, 0.1998], ["C", "4e", 0.1881, 0.5951, 0.7692], ["C", "4e", 0.2988, 0.6651, 0.8375], ["O", "4e", 0.4204, 0.5857, 0.4107], ["N", "4e", 0.0538, 0.6064, 0.6652], ["N", "4e", 0.2483, 0.7457, 0.8034], ["H", "4e", 0.0628, 0.6775, 0.1716], ["H", "4e", 0.0935, 0.1982, 0.9552], ["H", "4e", 0.3729, 0.6459, 0.3901], ["H", "4e", 0.4669, 0.5605, 0.3371], ["Se", "4e", 0.2178, 0.018, 0.3268], ["Se", "4e", 0.4708, 0.1467, 0.522]], "relaxed_in": "r²SCAN+rVV10", "before_relaxation": {"source": "a measured one from the Crystallography Open Database", "space_group": "P2_1/c", "cell": {"a": 4.045, "b": 15.796, "c": 11.672, "beta": 91.56}, "sites": [["Na", "2a", 0, 0, 0], ["Cu", "2d", 0.5, 0, 0.5], ["C", "4e", 0.0216, 0.1862, 0.8624], ["C", "4e", 0.0642, 0.7476, 0.2067], ["C", "4e", 0.1674, 0.5944, 0.7727], ["C", "4e", 0.2742, 0.6629, 0.8415], ["O", "4e", 0.3948, 0.5871, 0.4107], ["N", "4e", 0.0304, 0.605, 0.6695], ["N", "4e", 0.2175, 0.7428, 0.8094], ["H", "4e", 0.0139, 0.6925, 0.1814], ["H", "4e", 0.1203, 0.1973, 0.9347], ["H", "4e", 0.353, 0.632, 0.396], ["H", "4e", 0.433, 0.566, 0.345], ["Se", "4e", 0.2155, 0.0175, 0.3284], ["Se", "4e", 0.4933, 0.145, 0.5186]]}}, "values": {"formation_energy_eV_per_atom": -0.196, "energy_above_hull_meV_per_atom": 222, "cohesive_energy_eV_per_atom": 4.53, "band_gap_eV": 0.63, "gap_is_direct": false, "least_direct_gap_eV": 0.67, "density_g_per_cm3": 2.76, "volume_Å3_per_atom": 12.75, "magnetic_order": "none", "covalent_groups_of_non_metals_per_formula_unit": {"C4H2N2Se2": 2, "H2O": 2}, "dimensions_of_bonding": 2, "is_polar": false, "nearest_neighbours_Å": {"O–H": 0.98, "C–H": 1.08, "C–N": 1.33, "C–Se": 1.88, "Cu–Se": 2.3, "Na–O": 2.39}, "neighbours": {"Na": "4 O (2 at 2.39 and 2 at 2.79 Å) and 2 N at 2.56 Å [NaO₄N₂ octahedron, uneven bonds, angles 83 to 97°]", "Cu": "4 Se at 2.30 Å [CuSe₄ square]", "C1 and C2": "1 H at 1.08 Å, 1 N at 1.34 Å and 1 C at 1.38 Å (N–C–C 122°)", "C3 and C4": "1 N at 1.33 Å, 1 C at 1.41 Å (N–C–C 121 to 122°) and 1 Se at 1.88 to 1.89 Å", "O": "2 H at 0.98 Å (102° apart) and 2 Na at 2.39 and 2.79 Å (Na–O–Na 97°)", "N1": "2 C at 1.33 and 1.34 Å (117° apart) and 1 Na at 2.56 Å", "N2": "2 C at 1.33 and 1.34 Å (117° apart)", "H1 and H2": "1 C at 1.08 Å", "H3": "1 O at 0.98 Å, facing 1 N at 2.02 Å (O–H···N 164°)", "H4": "1 O at 0.98 Å, facing 1 Se at 2.42 Å (O–H···Se 159°)", "Se1 and Se2": "1 C at 1.88 to 1.89 Å and 1 Cu at 2.30 Å (C–Se–Cu 103°)"}, "shortest_distances_of_other_pairs_Å": {"Na–Na": 3.9, "Cu–Cu": 3.9}, "lowest_mixture_of_other_formulas": [{"formula": "(NH4)2Se5", "space_group": "P2_1/c", "share_of_atoms": 0.238, "formation_energy_eV_per_atom": -0.278, "structure_is_by_analogy": true}, {"formula": "NH4CH2O2N", "space_group": "Ibam", "share_of_atoms": 0.218, "formation_energy_eV_per_atom": -0.731, "structure_is_from": "the Materials Project"}, {"formula": "C", "share_of_atoms": 0.214}, {"formula": "NaCON", "space_group": "R-3c", "share_of_atoms": 0.127, "formation_energy_eV_per_atom": -1.156, "structure_is_from": "our own calculations"}, {"formula": "C3H6N6", "space_group": "P2_1/c", "share_of_atoms": 0.099, "formation_energy_eV_per_atom": -0.23}, {"formula": "CuSe2", "space_group": "Pnnm", "share_of_atoms": 0.083, "formation_energy_eV_per_atom": -0.147, "structure_is_from": "the Materials Project"}, {"formula": "NaCu2Se2", "space_group": "P-3m1", "share_of_atoms": 0.02, "formation_energy_eV_per_atom": -0.553, "structure_is_from": "Alexandria"}], "energy_above_that_mixture_meV_per_atom": 222}, "measured": ["Measured at 233 K: a = 4.045 Å, b = 15.796 Å, c = 11.672 Å and β = 91.56° (Ribas et al., CrystEngComm, 2002; COD 7216581). The relaxed volume is 4.2% smaller. In the measured cell, the relaxed fractional coordinates put every atom but H within 0.19 Å of its measured place, and every H within 0.34 Å. A measured place of H is often rough, above all where it was found with X-rays, which hardly see H and put it too near the atom that it is bonded to."], "notes_on_the_results": {"notes": ["DFT reaches this structure both by itself and after a learned potential has taken the relaxation's first steps. No distortion of lower symmetry was looked for, except any that an order of spins or orbitals brings, so the crystal may be unstable against one.", "With a gap as narrow as this crystal's, r²SCAN+rVV10 can put the wrong valley lowest, as it does in Ge.", "Through its 4 O and 2 N, Na shares edges with 2 Na. Through its 4 Se, Cu shares no corner. That count leaves out C.", "The strongest bonds, judged by their lengths, form layers, and the shortest contact between those is N–H at 2.02 Å. Between atoms other than H it is O–N at 2.97 Å.", "The formation energy is relative to bcc Na, fcc Cu, graphite, O₂ molecules, N₂ molecules, H₂ molecules and trigonal Se.", "No moments survive from a start with parallel spins.", "The band gap is indirect, from Γ to the zone-boundary point k = (0.5, 0, 0). The least direct gap lies at Γ. Here k is in the reciprocal axes of the conventional cell."]}, "run_times": {"relaxation_and_ground_state": ["The learned potential PET-MAD, first guess at the structure, which DFT may not use (56 atoms): 43 s on 4 vCPUs (AMD EPYC).", "r²SCAN+rVV10 single point, 4 runs (56 atoms): from 20 s to 25 s (both of those: 12 k-points, spin-polarised) on 16 vCPUs (AMD EPYC), summing to 90 s.", "r²SCAN+rVV10 relaxation, 3 runs (56 atoms): from 33 s (60 k-points, 2 steps) to 78 s (24 k-points, 15 steps) on 16 vCPUs (AMD EPYC), summing to 2.4 min.", "r²SCAN+rVV10 single point with band energies, 2 runs (56 atoms, 40 k-points): 34 s (bands at 20 k-points) and 59 s (bands at 89 k-points) on 16 vCPUs (AMD EPYC).", "Together these used 90 vCPU-minutes."]}}